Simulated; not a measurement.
{"formula": "Ba3In2O6", "space_group": "I4/mmm", "property": "barrier to an ion's migration", "of": {"ion": "Ba", "charge": 2, "mechanism": "interstitial", "path": "the easiest"}, "method": {"name": "r²SCAN in a supercell, on paths from nudged elastic bands in the learned potential PET-MAD", "program": "The DFT code, with UPET 0.3.1 and ASE 3.30 for the paths", "known_error": "For insulators' own interstitials we have compared only four barriers with measurements, and plain r²SCAN was 0.2 to 0.4 eV too low for F in three fluorites, and 0.06 for Ag in AgBr."}, "notes": ["The barrier is the least energy, above the lowest form of one isolated interstitial, at which the hops that were found join into an endless path. The energy to make the interstitial, its binding to other defects, and zero-point motion are left out.", "The supercell has 99 atoms and repeats every 12.6 Å, with the crystal's lattice held. The interstitial is made by adding Ba²⁺, against a uniform background charge, so no polaron goes with it.", "The potential's own values, the hops' lengths and the size corrections come from structures that the learned potential PET-MAD relaxed and DFT didn't. The potential was trained on r²SCAN, and has no notion of charge.", "Each energy has its own size correction, for the strain between the defect and its periodic copies, which the potential finds in a cell of 198 atoms.", "Fixed settings of the search for hops, unless a run says otherwise: BFGS relaxes the defect's forms to 0.015 eV/Å or for 150 steps, whichever comes first. A band starts with 5 to 9 images between its ends, and has springs of 1 eV/Å² and the improved tangent. FIRE moves it to 0.3 eV/Å or for 25 steps, and then, with its top image climbing and looser limits for the others, to 0.04 eV/Å or for 80 steps. A band that passes a resting place is split there. A top image that hasn't settled is then moved on its own, by BFGS. A hop is given up if its ends relax to other places, if over 0.12 eV/Å is left on its top image, or if an atom jumps over 2.2 Å between images. In a larger cell BFGS relaxes each form and saddle to 0.01 eV/Å or for 110 steps, with a saddle kept from moving along its band. Any band still running 120 minutes into the search is stopped, and so is any relaxation at 180 minutes.", "Fixed settings of DFT's correction of a hop: it takes up to 10 quasi-Newton steps, which start from the potential's force constants and move no atom over 0.2 Å. They end once the next is predicted to change the energy by under 0.02 eV, or 0.06 after the last that is allowed, and that change is added. A saddle whose first forces reach 0.15 eV/Å (rms) is also tested by a step off it, if any step is left.", "The remaining notes are on the crystal's structure and ground state.", "The gap of an oxide of Zn, Cd, In or tetravalent Sn in r²SCAN is often half the real one."], "caution": "Some of these results are doubtful; see the notes after them.", "values": {"barrier_eV": 0.71, "path_crosses_the_crystal": "in the ab plane", "hops_calculated_in_DFT": [{"between": "two like interstitial sites", "atoms_move_by_Å": [2.56, 2.55], "saddle_above_the_lowest_form_eV": 0.71}], "neighbours_of_the_ion_that_moves_farthest": {"at_the_limiting_saddle": "5 O at 2.46 to 2.72 Å and 2 In at 3.34 Å", "nearest_other_atom_there": "Ba at 3.10 Å", "nearest_O_there_had_they_not_moved": "2.20 to 3.21 Å"}, "size_correction_in_the_barrier_eV": -0.12, "by_the_learned_potential_alone": {"barrier_eV": 0.82, "energies_along_the_limiting_hop_without_size_correction_eV": [0.0, 0.36, 0.82, 0.94, 0.77, 0.32, 0.0], "limiting_hop_bows_by_Å": 0.1}}, "structure": {"cell": {"a": 4.203, "c": 21.652}, "sites": [["Ba", "2a", 0, 0, 0], ["Ba", "4e", 0, 0, 0.1831], ["In", "4e", 0, 0, 0.3977], ["O", "4e", 0, 0, 0.3016], ["O", "8g", 0, 0.5, 0.084]], "relaxed_in": "r²SCAN", "starting_structure": "a measured one from the Crystallography Open Database"}, "ground_state": {"method": "r²SCAN", "program": "dft", "energy_above_hull_meV_per_atom": 0, "magnetic_order": "none"}, "notes_on_the_results": {"notes": ["As the potential relaxes it, without DFT, the interstitial is at (0.00, 0.50, 0.25), with 6 O at 2.59 to 2.90 Å and 4 In at 3.72 Å.", "On the potential's interstitial and saddle, r²SCAN found forces of 0.11 eV/Å (rms). Relaxing them in r²SCAN moved atoms by up to 0.12 Å. That took 1 step for the interstitial and 1 step for the saddle.", "No barrier is given for all three directions, since the search in the learned potential found no path in all three directions among the hops of up to 6.3 Å that it screened. It dropped 1 of those, for lying over about 5 eV halfway or for sliding to another resting place. Longer hops, and paths by way of any but the lowest few resting places, weren't tried.", "In the supercell the potential has 0.94 eV for the saddle that limits its own easiest path, and on the same structures, with no atom moved, a second potential, PET-OMat, has 0.92 eV.", "The search follows a limited number of forms and hops, and can miss a lower path. Of 4 candidate hops, 1 was followed to a saddle."]}, "run_times": {"this_property": ["The learned potential PET-MAD, relaxations and nudged elastic bands for an interstitial's hops (100 atoms, at least 1 path, minima and saddles relaxed again with 199 atoms): 4.8 min on 16 vCPUs (AMD EPYC).", "The learned potential PET-MAD, finite-difference Hessian to precondition DFT's steps, 2 runs (100 atoms): 89 to 90 s each on 4 vCPUs (Intel Xeon).", "r²SCAN single point, 4 runs (100 atoms, 1 k-point, charged cell): 1.8 min each on 4 vCPUs (AMD EPYC), summing to 7.2 min.", "Together these used 2.0 vCPU-hours."]}}